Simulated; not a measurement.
{"formula": "CuAl", "space_group": "Pmmn", "property": "Bader charges", "method": {"name": "r²SCAN, with Bader's analysis of the density", "program": "our DFT code", "known_error": "In our tests on over 100 crystals, our DFT code's and VASP's mean charges of an element differed by 0.01 e in the median, and by about 0.3 e at most, in perchlorates, where our DFT code's match a calculation with all the electrons."}, "notes": ["A Bader charge is not an oxidation state: in a salt it's usually smaller, and in an alloy it also counts how the atoms share the space.", "Our own script averages the atoms' charges, and gives any maximum of the density on a bond between two like atoms of a non-metal or metalloid to those atoms.", "Electrons between the atoms, as in an electride, count as an atom's unless the density has a maximum there."], "caution": "The crystal's structure or ground state is in some doubt; see the notes after the results.", "values": {"mean_charges_e": {"Cu": -1.15, "Al": 1.15}, "mean_basin_volumes_Å3": {"Cu": 17.0, "Al": 9.4}}, "structure": {"origin_choice": 2, "cell": {"a": 2.719, "b": 4.412, "c": 4.395}, "sites": [["Cu", "2a", 0.25, 0.25, 0.1004], ["Al", "2b", 0.25, 0.75, 0.3962]], "relaxed_in": "r²SCAN", "starting_structure": "a calculated one from the Alexandria database"}, "ground_state": {"method": "r²SCAN", "program": "our DFT code", "energy_above_hull_meV_per_atom": 83, "magnetic_order": "none"}, "notes_on_the_results": {"notes": ["The remaining notes are on the crystal's structure and ground state.", "The crystal lies 83 meV per atom above another structure of this formula, a measured one (COD 9017528) in space group C2/m."]}, "run_times": {"this_property": ["Our DFT code, r²SCAN single point with Bader charges (4 atoms, 3,872 k-points): 30 s on 4 vCPUs (AMD EPYC)."]}}